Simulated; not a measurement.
{"material": "amorphous Si₆₅N₃₀O₅ at 2.504 g/cm³", "nominal_atomic_percent": {"N": 30.0, "O": 5.0, "Si": 65.0}, "how_its_cells_were_made": "Learned potentials (NEPs) cooled 6 melts of about 100 atoms (starting temperature 3100 to 3600 K) at 5.5 to 23 K/ps, at the stated density. Of several coolings of each, the amorphous one of lowest energy was annealed by the learned potential PET-MAD. The amorphous ones were 6 from NEP89. VASP, in r²SCAN+rVV10 without spin, then relaxed each glass's atoms at 0 K. Springs hindered gas molecules from forming while it was hot. The density is an input. So fast a quench leaves far more dangling bonds than a real film has, and the composition may really crystallise or unmix.", "cell": "Number 2 of 6. One cell's values scatter about the glass's.", "atoms_in_the_cell": {"N": 30, "O": 5, "Si": 65}, "structure": {"method": "A learned potential's quench, last relaxed in r²SCAN+rVV10 by our DFT code.", "cubic_cell_side_angstrom": 11.554, "positions_angstrom": {"N": [[0.34, 3.06, 1.89], [8.43, 10.71, 5.85], [1.99, 7.6, 10.7], [1.97, 4.0, 6.14], [4.63, 7.43, 0.02], [1.47, 5.09, 8.94], [0.09, 9.45, 2.47], [11.0, 6.64, 10.09], [1.83, 8.47, 4.44], [8.24, 3.79, 10.34], [5.57, 3.86, 2.97], [1.46, 6.65, 6.54], [5.87, 2.42, 9.96], [3.68, 0.86, 10.4], [5.01, 0.93, 7.67], [3.4, 3.01, 8.55], [1.89, 5.76, 3.77], [11.05, 3.92, 10.69], [2.31, 0.9, 1.44], [3.58, 5.35, 10.22], [0.98, 5.59, 0.86], [2.33, 7.81, 1.79], [2.73, 3.14, 3.28], [10.91, 4.8, 7.69], [7.01, 2.22, 1.08], [5.91, 4.74, 11.54], [2.02, 3.1, 11.09], [4.34, 2.66, 0.9], [3.61, 5.26, 1.55], [3.34, 10.0, 0.41]], "O": [[1.07, 1.09, 3.82], [2.99, 0.59, 5.82], [10.84, 1.59, 5.65], [2.43, 10.77, 8.12], [0.68, 11.07, 6.07]], "Si": [[3.04, 1.81, 0.14], [1.09, 6.94, 4.86], [5.53, 7.15, 3.42], [10.56, 10.44, 3.41], [5.9, 1.13, 4.36], [10.47, 9.98, 10.88], [9.44, 2.04, 6.39], [3.54, 3.48, 6.82], [3.02, 7.54, 7.43], [1.74, 9.09, 2.84], [11.26, 5.06, 9.39], [9.44, 7.17, 2.33], [5.21, 9.76, 5.22], [1.58, 2.0, 2.58], [4.04, 3.73, 2.25], [8.06, 0.65, 4.96], [6.97, 10.26, 1.9], [2.2, 6.09, 2.08], [2.66, 3.98, 9.74], [5.34, 6.92, 7.26], [10.18, 8.12, 9.66], [3.06, 8.96, 5.59], [1.71, 4.12, 4.37], [10.38, 6.22, 4.41], [6.24, 5.06, 4.05], [11.02, 3.95, 3.36], [6.28, 8.01, 11.27], [5.43, 4.82, 6.28], [7.49, 5.24, 11.04], [4.34, 1.47, 6.12], [8.54, 4.01, 3.53], [5.82, 2.97, 0.07], [3.68, 9.69, 8.58], [3.03, 10.88, 1.92], [8.91, 5.13, 1.44], [7.81, 10.52, 7.51], [6.52, 7.85, 5.4], [9.55, 3.49, 11.45], [3.13, 8.28, 0.3], [8.57, 8.23, 8.05], [4.47, 5.68, 0.09], [7.37, 2.85, 9.14], [6.8, 2.64, 2.79], [6.98, 6.81, 9.11], [8.76, 0.1, 2.65], [7.35, 4.64, 7.59], [0.04, 0.39, 4.86], [10.83, 8.61, 1.14], [9.23, 9.46, 5.03], [8.6, 1.5, 0.76], [8.84, 7.41, 5.86], [9.58, 4.43, 6.51], [1.03, 5.11, 7.15], [4.19, 10.75, 10.62], [7.23, 7.91, 1.98], [6.49, 10.41, 11.12], [5.1, 10.89, 3.15], [2.23, 10.87, 6.5], [2.57, 6.55, 9.46], [8.67, 0.96, 8.46], [4.5, 1.75, 9.11], [0.72, 3.92, 0.41], [5.47, 10.77, 7.42], [0.52, 7.02, 11.5], [8.61, 11.41, 10.59]]}}, "density": {"method": "It's an input.", "g_per_cm3": 2.5}, "pressure": {"method": "The static pressure at that density, in r²SCAN+rVV10 by our DFT code.", "known_error": "It was within 1.5 GPa of VASP's in 19 films. It depends on the quench, and isn't a prediction of a deposited film's stress.", "gpa": -1.9}, "thermal_conductivity": {"method": "Calculated by the harmonic theory of Allen and Feldman, in r²SCAN+rVV10 without spin, by our plane-wave PAW DFT code. That relaxed the cell's atoms again at its volume, to 0.003 eV/Å, and found its force constants by perturbation theory, at 500 eV and the k-point (¼, ¼, ¼). They were interpolated to 4×4×4 wavevectors. The long-ranged forces of the Born charges are left out in this cell, and the levels there are smeared by 0.05 eV. A mode's diffusivity sums its couplings to the others by the heat flux, and we gave that sum's delta function a Gaussian's standard deviation of 1.4 meV, which is four spacings of the lower half of the modes. The modes have Bose–Einstein statistics, and the structure is frozen at every temperature. Anharmonicity, the long free paths of sound waves, any electrons' heat and a film's interfaces are left out.", "known_error": "It failed its check, and can read far too low. For 17 films of silicon nitride, silicon and carbon at room temperature, it gave a median 0.7 of the measured value, and 0.4 to 1.0 for eight in ten. It told them apart no better than one constant does. Hydrogenated silicon came out at a third of the measured value, and a bulk diamond-like carbon at under a tenth. Three carbon films read 0.8 to 1.5 at room temperature, and 0.4 to 0.9 at 100 K.", "cautions": ["Some of these results are doubtful; see the notes after them."], "at_300_k_w_per_m_k": 0.828, "along_x_y_and_z_at_300_k_w_per_m_k": [0.74, 0.791, 0.954], "by_temperature_w_per_m_k": {"100 K": 0.409, "150 K": 0.588, "200 K": 0.704, "250 K": 0.778, "300 K": 0.828, "400 K": 0.888, "500 K": 0.92, "600 K": 0.939}, "notes_on_the_results": {"cautions": ["In this cell, halving or doubling the Gaussian changes the value at 100 K by 12%.", "Its response to a field was very uneven, or off by over 10% by the program's estimate, so it was run again without the field."]}}, "run_times": ["r²SCAN+rVV10 relaxation, perturbation theory with a field and Allen–Feldman sums in our DFT code (100 atoms): 834 s on 16 vCPUs (AMD EPYC).", "r²SCAN+rVV10 relaxation, perturbation theory and Allen–Feldman sums in our DFT code (100 atoms): 524 s on 16 vCPUs (AMD EPYC)."]}